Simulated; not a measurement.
{"formula": "LaTiPt2Cu", "space_group": "I-4m2", "property": "orbital make-up of the electronic states", "method": {"name": "r²SCAN, with Löwdin's projections of the states", "program": "our DFT code", "known_error": "In our tests on 61 crystals, our DFT code and VASP agreed within 0.05 eV on a centre and 1 point on a share nine times in ten, but another choice of orbitals often changes a share by 10 to 60% of itself, and typically moves a centre by 0.1 eV, or by 0.3 for an early metal's d and 0.7 for a metal's p."}, "notes": ["Our DFT code projects the states on free atoms' orbitals, made orthogonal by Löwdin's method, and our own script averages over energy, so counts and shares are approximate.", "A shell's centre is the mean energy of the middle 80% of its filled states, over all its element's atoms, and its marks are the means around their 10% and 90% points. Its count includes its share of the bonds, so a formally empty shell has one too.", "Energies are from the Fermi level, and states are counted down to −12 eV, or −17 for La 5d and Ti 3d. A shell may have gaps between its marks, so its centre is a mean and needn't be a level. Weight in a distant band can pull a mark far out, and the centre too.", "Densities of states are of both spins, and are converged to about 5%, except beside narrow peaks and in dips. Those at the Fermi level are averaged over about 0.1 eV, so beside a steep edge they take in its tail.", "The rest of the states lies in shells that aren't named, such as most elements' outer s, or in no orbital, as between the atoms. Most metals' empty p shells aren't projected on, so their neighbours' counts and shares take in part of that weight.", "The d shell of La is wide enough to take in part of the neighbours' states, so its weight in the filled states and at the Fermi level can be too high.", "The f shell of La is empty in the free atom, so its count is mixed in from other states, and its weight in the filled states and at the Fermi level depends much on the projection.", "These states are calculated without spin–orbit coupling, which would split Pt 5d."], "structure": {"cell": {"a": 3.974, "c": 12.233}, "sites": [["La", "2a", 0, 0, 0], ["Ti", "2c", 0, 0.5, 0.25], ["Pt", "4e", 0, 0, 0.3867], ["Cu", "2d", 0, 0.5, 0.75]], "relaxed_in": "r²SCAN", "starting_structure": "a calculated one from the Alexandria database"}, "values": {"filled_shells": {"La 5d": {"electrons_per_atom": 2.2, "centre_eV": -2.86, "lower_mark_eV": -5.5, "upper_mark_eV": -0.3}, "La 4f": {"electrons_per_atom": 0.2, "centre_eV": -2.44, "lower_mark_eV": -4.7, "upper_mark_eV": -0.2}, "Ti 3d": {"electrons_per_atom": 2.8, "centre_eV": -2.31, "lower_mark_eV": -4.8, "upper_mark_eV": -0.2}, "Pt 5d": {"electrons_per_atom": 8.9, "centre_eV": -3.87, "lower_mark_eV": -5.0, "upper_mark_eV": -2.1}, "Cu 3d": {"electrons_per_atom": 9.7, "centre_eV": -2.78, "lower_mark_eV": -4.3, "upper_mark_eV": -1.7}}, "states_at_the_fermi_level_per_eV_per_atom": 0.79, "mean_states_per_eV_per_atom_in_ranges_from_the_fermi_level": {"−1.5 to 0 eV": 0.54, "−0.3 to 0 eV": 0.76, "0 to 0.3 eV": 0.86, "0 to 1.5 eV": 0.97}, "shares_at_the_fermi_level_percent": {"Ti 3d": 43, "La 5d": 21, "Pt 5d": 10, "La 4f": 3, "Cu 3d": 3, "the rest": 21}, "states_at_the_fermi_level_per_eV_per_atom_of_its_element": {"La 5d": 0.82, "La 4f": 0.1, "Ti 3d": 1.67, "Pt 5d": 0.2, "Cu 3d": 0.1}}, "ground_state": {"method": "r²SCAN", "program": "our DFT code", "energy_above_hull_meV_per_atom": 106, "magnetic_order": "none"}, "notes_on_the_results": {"notes": ["Within 1.5 eV of the Fermi level the density of states, per eV and atom and averaged over about 0.1 eV, is highest (1.40) at +0.40 eV. It stays above half of that from −0.18 to +0.78 eV. Within 1.5 eV of the Fermi level it is lowest (0.38) at −1.20 eV."]}, "run_times": {"this_property": ["Our DFT code, r²SCAN single point with density of states (5 atoms, 9×9×9 k-mesh, 17×17×17 k-mesh for the density of states): 1.7 min on 4 vCPUs (Intel Xeon)."]}}